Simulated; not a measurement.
{"formula": "CaSnTeO6", "space_group": "P312", "property": "piezoelectric response", "method": {"name": "r²SCAN, from the Berry phases and stresses of strained cells, the Born charges and the vibrations at Γ, at 0 K", "program": "dft", "known_error": "In our tests of r²SCAN on three crystals like wurtzite, d₃₃ was 2 to 20% from the measured one, and a soft crystal's coefficients, or those whose electrons' and atoms' parts largely cancel, can be much further off."}, "notes": ["The coefficients are the independent ones of one domain, in Voigt's notation, with x along a and y in the plane of a and b. e is for a held strain, and d for a free crystal. Both change sign in the inverted crystal.", "The values leave out spin–orbit coupling.", "The remaining notes are on the crystal's structure and ground state.", "The gap in r²SCAN is typically 20 to 30% too narrow, by our tests."], "values": {"largest_longitudinal_e_C_per_m2": 0.17, "largest_longitudinal_d_pC_per_N": 1.2, "largest_shear_d_pC_per_N": 2.5, "size_of_hydrostatic_d_pC_per_N": 0.0, "largest_longitudinal_g_mV_m_per_N": 13.6, "largest_thickness_coupling_k2_percent": 0.1, "largest_shear_thickness_coupling_k2_percent": 0.5, "largest_clamped_film_e31f_C_per_m2": 0.27, "largest_harvesting_figure_GPa": 0.85, "e_C_per_m2": {"e14": -0.08, "e22": 0.17}, "d_pC_per_N": {"d14": -1.1, "d22": 1.2}, "elastic_constants_GPa": {"C11": 253, "C12": 118, "C13": 56.0, "C33": 112, "C44": 46.0, "C15": -10.3}}, "structure": {"cell": {"a": 5.282, "c": 5.007}, "sites": [["Ca", "1a", 0, 0, 0], ["Sn", "1d", "1/3", "2/3", 0.5], ["Te", "1f", "2/3", "1/3", 0.5], ["O", "6l", 0.3762, 0.0187, 0.7169]], "relaxed_in": "r²SCAN", "starting_structure": "a calculated one, made by putting other elements into a structure from the Materials Project or the Crystallography Open Database and relaxing it with the learned potential PET-OMat"}, "ground_state": {"method": "r²SCAN", "program": "dft", "energy_above_hull_meV_per_atom": 0, "magnetic_order": "none"}, "notes_on_the_results": {"notes": ["The longitudinal e is largest in size along the lattice's [1 −1 0], at +0.17 C/m². Of that, −0.01 comes from the electrons with the atoms held, and +0.18 from the atoms' shifts, to which the vibration at 296 cm⁻¹ (53% O and 40% Sn, by kinetic energy) gives +0.47.", "A plate's most nearly longitudinal thickness vibration has a coupling k² of up to 0.1%, with the plate's normal along the lattice's [1 −1 0]. Along it, the static permittivity with the cell held is 9.8, and the stiffness against stretching is 253 GPa. A shear thickness vibration's k² is up to 0.5%, with the normal along (x, y, z) = (0.98, 0.00, 0.20). Its motion is along (x, y, z) = (0.00, 1.00, 0.00), with an e of 0.18 C/m² in size and a stiffness at zero field of 70.5 GPa. The static permittivity along that normal is 9.7.", "In a film that its substrate holds in the plane, the transverse coefficient e₃₁,f, which is the charge on its faces for a stretch in the plane, is up to 0.27 C/m² in size, with the film's normal along the lattice's [1 −1 0]. With that normal, e₃₁,f is −0.27 C/m² for a stretch along (x, y, z) = (0.48, 0.83, 0.28), against −0.02 for one across that. Of the −0.27, +0.01 comes from the electrons with the atoms held, and −0.28 from the atoms' shifts, to which the vibration at 296 cm⁻¹ (53% O and 40% Sn, by kinetic energy) gives −0.69. The harvesting figure e₃₁,f²/ε is up to 0.85 GPa, with the normal along the lattice's [1 −1 0], where the film's relative permittivity is 9.8.", "In size, the largest longitudinal d is 1.2 pC/N, along the lattice's [1 −1 0]. The largest voltage coefficient g of a plate with electrodes on its faces, which is d over the free crystal's permittivity, both along its normal, is 13.6 mV m/N, along the lattice's [1 −1 0]. The largest shear coefficient of any cut is 2.5 pC/N in size, with the field along (x, y, z) = (0.98, 0.00, 0.22), and the shear in a plane that contains the field. The crystal isn't polar, so an equal pressure on all sides gives no polarisation."]}, "run_times": {"this_property": ["r²SCAN DFPT Γ-point phonons, permittivity and Born charges with their ground state (9 atoms, 96 k-points, further k-points of its own for the field's response): 27 s on 4 vCPUs (AMD EPYC 9R45).", "r²SCAN single point with Berry-phase polarisation, 5 runs (9 atoms, 5×5×5 k-mesh): 7 to 14 s each on 4 vCPUs (AMD EPYC), summing to 57 s.", "Together these used 5.6 vCPU-minutes."]}}